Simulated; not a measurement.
{"material": "Mo3Te4", "space_group": "R-3 (148)", "method": "Plane-wave PAW DFT in our DFT code, on a perfect, fully ordered crystal, which may really be disordered, or stable only at another pressure or temperature. The main method, r²SCAN, relaxed it at 0 K within its space group, and searched its primitive cell for a lower electronic or magnetic state. Its Fermi surface is in r²SCAN, PBEsol, LAK (the meta-GGA of Lebeda, Aschebrock and Kümmel), HSE06 and r²SCAN with spin–orbit coupling, all from that structure and any moments, with no further search. Spin–orbit coupling is left out unless it's named. The interpolated bands were cut into sheets at a row of energies, for a thermal mean at 295 K, and Chambers's formula was summed over the electrons' semiclassical orbits on them, without magnetic breakdown. Except in any section on phonons, the scattering isn't calculated. Every state is assumed to have either the same mean free path λ or the same relaxation time, whose size then cancels from the weak-field Hall coefficient. The Hall tensors for assumed scattering in r²SCAN, PBEsol, LAK, HSE06 and r²SCAN with spin–orbit coupling, at 295 K, and any bands' parts of them, come instead from further runs, in which our own code summed the weak-field limit of Chambers's formula over the sheets' triangles, with no orbits. Those sheets were cut at the usual accuracy.", "definitions": "The Hall tensor R is that of E = (R B) × J, and is negative for electrons. Its mean is a third of its trace. The Hall density is 1/|eR|, from that mean, and counts the carriers only for a single round pocket. ρλ is the resistivity times an equal path, and its mean is that of the mean conductivity. The Hall mobility is the size of the mean R over the mean resistivity, so in an anisotropic metal it mixes directions. It's left out where the anisotropy is extreme, or puts it above the mobility for every choice of axes. The ballistic conductance is per area of the named plane. x lies along a, y in the plane of a and b, and z at right angles to both.", "tests": "Our tests, as shares of a Hall tensor's largest component (or of 0.5e-10 m³/C, if that is more), for assumed scattering: in the main method, finer meshes and sheets moved about 4,000 metals' tensors at 0 K by a median 0.3%, about one in 100 by over 10%, and the worst by 56%. Our own sum over the triangles stands in for the orbits where the usual sheets failed, where ρλ differs over tenfold between directions, or where the tensors at 0 and 295 K lie very far apart. In PBEsol, VASP with BoltzTraP2 repeated 131 cells of up to 8 atoms within a median 2.5% for equal paths and 5% for equal times, though a tenth were over about 20% off, and the worst 73%. The finer settings moved the mean transverse magnetoresistance at 100 T nm by a median 0.3% of itself and up to 20%, where it's over 0.001%. HSE06's k-mesh is twice as coarse as the others', and neither it nor the phonons' meshes were tested.", "lab_check": "Our Hall coefficients missed their lab check, which was fixed beforehand for equal paths. In 15 nonmagnetic compounds at room temperature, two of them silicides and none an aluminide, the main method's differed from the measured ones by a median 59%, with one sign wrong, and 5 of 14 elements' signs were wrong too. For equal times the compounds' differed by 57%, with no sign wrong. With the phonons' own scattering they differed by 39%, with no sign wrong, in the 14 that gave a value. Most of the measurements are of films or were read off figures, and three doubtful ones were left out. Other studies of three of our worst misses, which we looked for only afterwards, differ from those used by up to tenfold and lie nearer to ours, so these figures may overstate our errors up to twofold.", "series": ["Crystals in R-3 with 6 Mo and 2+6 X in the primitive cell: Hall coefficients"], "doubts": ["Some of these results are doubtful; see the notes after them."], "with_the_phonons'_scattering": "Its phonons weren't calculated, so its stability is unchecked too.", "Hall_coefficient_at_295_K_for_assumed_scattering_1e-10_m3_C": {"r²SCAN": {"equal_mean_free_paths": {"field along a": -33.4, "field along c": 68.4, "mean": 0.505}, "equal_relaxation_times": {"field along a": -22.7, "field along c": 29.3, "mean": -5.35}}, "PBEsol": {"equal_mean_free_paths": {"field along a": -33.0, "field along c": 56.5, "mean": -3.19}, "equal_relaxation_times": {"field along a": -28.4, "field along c": 26.5, "mean": -10.1}}, "LAK": {"equal_mean_free_paths": {"field along a": -37.1, "field along c": 71.4, "mean": -0.938}, "equal_relaxation_times": {"field along a": -23.0, "field along c": 29.7, "mean": -5.41}}, "HSE06": {"equal_mean_free_paths": {"field along a": -58.8, "field along c": 101.0, "mean": -5.67}, "equal_relaxation_times": {"field along a": -48.2, "field along c": 15.9, "mean": -26.8}}, "r²SCAN with spin–orbit coupling": {"equal_mean_free_paths": {"field along a": -72.1, "field along c": 88.8, "mean": -18.5}, "equal_relaxation_times": {"field along a": -71.4, "field along c": 40.0, "mean": -34.3}}}, "its_mean_for_equal_paths": {"sign": "The methods disagree on its sign.", "range_across_methods_1e-10_m3_C": 19.0, "as_percent_of_their_mean_size": 330.0, "equal_times_give_the_opposite_sign_in": ["r²SCAN"]}, "from_that_mean": {"r²SCAN with spin–orbit coupling": {"sign": "as of electrons", "Hall_density_1e22_per_cm3": 0.338, "Hall_density_per_atom": 0.0893, "Hall_mobility_for_each_nm_of_path_cm2_V_s": 1.18}}, "by_band_in_r²SCAN_for_equal_paths": {"about": "The bands near the Fermi level, upwards in energy, but for those with next to no part. Two that a screw axis sticks together on a face of the zone count as one.", "bands": [{"percent_of_the_conductivity": 0.0, "part_of_the_mean_Hall_coefficient_1e-10_m3_C": 0.013}, {"percent_of_the_conductivity": 1.0, "part_of_the_mean_Hall_coefficient_1e-10_m3_C": 2.27}, {"percent_of_the_conductivity": 51.1, "part_of_the_mean_Hall_coefficient_1e-10_m3_C": 75.8}, {"percent_of_the_conductivity": 47.9, "part_of_the_mean_Hall_coefficient_1e-10_m3_C": -77.6}]}, "magnetoresistance": {"about": "The rise of the resistivity in a field, in % and to no finer than 0.001, for equal paths. It depends only on the field times the path. A mean is over fields and currents along x, y and z. These values have no lab check.", "transverse_mean": {"r²SCAN": {"100 T nm": 5.8, "1000 T nm": 130.0}, "PBEsol": {"100 T nm": 5.5, "1000 T nm": 120.0}, "LAK": {"100 T nm": 6.0, "1000 T nm": 130.0}, "HSE06": {"100 T nm": 8.9, "1000 T nm": 180.0}, "r²SCAN with spin–orbit coupling": {"100 T nm": 4.3, "1000 T nm": 120.0}}, "longitudinal_mean": {"r²SCAN": {"100 T nm": 3.1, "1000 T nm": 48.0}, "PBEsol": {"100 T nm": 2.9, "1000 T nm": 43.0}, "LAK": {"100 T nm": 3.1, "1000 T nm": 49.0}, "HSE06": {"100 T nm": 4.9, "1000 T nm": 73.0}, "r²SCAN with spin–orbit coupling": {"100 T nm": 1.8, "1000 T nm": 36.0}}, "in_r²SCAN_at_100_T_nm": {"field along x": {"current along x": 3.0, "current along y": 5.8, "current along z": 5.4}, "field along y": {"current along x": 5.9, "current along y": 2.8, "current along z": 5.3}, "field along z": {"current along x": 6.2, "current along y": 6.2, "current along z": 3.4}}}, "Fermi_surface": {"r²SCAN": {"rho_lambda_1e-16_ohm_m2": {"along a": 88.7, "along c": 170.0, "mean": 106.0}, "mean_speed_1e5_m_s": 2.18, "ballistic_conductance_1e15_S_m2": {"(0001)": 0.052, "(10-10)": 0.0796, "(11-20)": 0.0784, "(10-11)": 0.0682}}, "PBEsol": {"rho_lambda_1e-16_ohm_m2": {"along a": 78.6, "along c": 140.0, "mean": 92.1}, "mean_speed_1e5_m_s": 2.06, "ballistic_conductance_1e15_S_m2": {"(0001)": 0.0614, "(10-10)": 0.0903, "(11-20)": 0.089, "(10-11)": 0.0789}}, "LAK": {"rho_lambda_1e-16_ohm_m2": {"along a": 91.2, "along c": 173.0, "mean": 108.0}, "mean_speed_1e5_m_s": 2.26, "ballistic_conductance_1e15_S_m2": {"(0001)": 0.0507, "(10-10)": 0.0775, "(11-20)": 0.0762, "(10-11)": 0.0663}}, "HSE06": {"rho_lambda_1e-16_ohm_m2": {"along a": 136.0, "along c": 261.0, "mean": 162.0}, "mean_speed_1e5_m_s": 2.7, "ballistic_conductance_1e15_S_m2": {"(0001)": 0.0347, "(10-10)": 0.0519, "(11-20)": 0.0511, "(10-11)": 0.0433}}, "r²SCAN with spin–orbit coupling": {"rho_lambda_1e-16_ohm_m2": {"along a": 136.0, "along c": 219.0, "mean": 156.0}, "mean_speed_1e5_m_s": 1.72, "ballistic_conductance_1e15_S_m2": {"(0001)": 0.0374, "(10-10)": 0.0524, "(11-20)": 0.0518, "(10-11)": 0.0472}}}, "at_0_K": {"Hall_coefficient_1e-10_m3_C": {"r²SCAN": {"equal_mean_free_paths": {"field along a": -192.0, "field along c": 163.0, "mean": -73.4}, "equal_relaxation_times": {"field along a": -28.4, "field along c": 97.9, "mean": 13.7}}, "PBEsol": {"equal_mean_free_paths": {"field along a": -130.0, "field along c": 154.0, "mean": -34.9}, "equal_relaxation_times": {"field along a": -76.3, "field along c": 97.5, "mean": -18.4}}, "LAK": {"equal_mean_free_paths": {"field along a": -230.0, "field along c": 188.0, "mean": -91.0}, "equal_relaxation_times": {"field along a": -99.3, "field along c": 91.1, "mean": -35.8}}, "HSE06": {"equal_mean_free_paths": {"field along a": -141.0, "field along c": 4.44, "mean": -92.8}, "equal_relaxation_times": {"field along a": 130.0, "field along c": -323.0, "mean": -20.7}}, "r²SCAN with spin–orbit coupling": {"equal_mean_free_paths": {"field along a": -807.0, "field along c": 410.0, "mean": -402.0}, "equal_relaxation_times": {"field along a": -16.8, "field along c": 577.0, "mean": 181.0}}}, "largest_change_of_a_component_with_finer_meshes_and_sheets_in_r²SCAN": {"equal_mean_free_paths": {"1e-10_m3_C": 0.48, "percent_of_the_largest_component": 0.3}, "equal_relaxation_times": {"1e-10_m3_C": 0.23, "percent_of_the_largest_component": 0.2}}}, "copper_calculated_likewise": {"Hall_coefficient_at_295_K_1e-10_m3_C": {"with_the_phonons'_scattering": {"r²SCAN": -0.399, "PBEsol": -0.389, "RPBE": -0.477}, "equal_mean_free_paths": {"r²SCAN": -0.357, "PBEsol": -0.358, "LAK": -0.35, "HSE06": -0.375}, "equal_relaxation_times": {"r²SCAN": -0.452, "PBEsol": -0.453, "LAK": -0.444, "HSE06": -0.472}}, "transverse_magnetoresistance_at_100_T_nm_percent": {"r²SCAN": 0.027, "PBEsol": 0.027, "LAK": 0.027, "HSE06": 0.028}}, "structure_in_r²SCAN": {"conventional_cell": {"lengths_A": [10.3681, 10.3681, 11.9107], "angles_deg": [90.0, 90.0, 120.0]}, "primitive_vectors_A": [[5.1841, 2.993, 3.9702], [-5.1841, 2.993, 3.9702], [0.0, -5.986, 3.9702]], "fractional_sites": [["Mo", 0.4181, 0.5464, 0.2496], ["Mo", 0.2496, 0.4181, 0.5464], ["Mo", 0.5464, 0.2496, 0.4181], ["Mo", 0.5819, 0.4536, 0.7504], ["Mo", 0.7504, 0.5819, 0.4536], ["Mo", 0.4536, 0.7504, 0.5819], ["Te", 0.2145, 0.2145, 0.2145], ["Te", 0.7855, 0.7855, 0.7855], ["Te", 0.2628, 0.6155, 0.8826], ["Te", 0.8826, 0.2628, 0.6155], ["Te", 0.6155, 0.8826, 0.2628], ["Te", 0.7372, 0.3845, 0.1174], ["Te", 0.1174, 0.7372, 0.3845], ["Te", 0.3845, 0.1174, 0.7372]]}, "notes_on_the_results": {"doubts": ["In HSE06 and r²SCAN with spin–orbit coupling its Fermi surface is small, so a slight shift of its bands or slight doping could change these values greatly.", "In HSE06 the program found a gap on its coarse mesh, and warned that it may be false.", "In HSE06 the program warned of a possible lower state, with a gap or unpaired spins, though true metals can get that warning too. None was searched for.", "The mean Hall coefficient's sign depends on the scattering: r²SCAN's for equal paths is the opposite of that for equal times, and so may be wrong.", "In r²SCAN its bands' parts of the mean Hall coefficient for equal paths nearly cancel, so unequal scattering could change even its sign."]}, "run_times": ["r²SCAN relaxation of the crystal, with a search for lower electronic states, in our DFT code (14 atoms): 581 s on 32 vCPUs (Intel Xeon).", "r²SCAN Fermi sheets at 295 K, with their orbits in a magnetic field, in our DFT code (14 atoms): 244 s on 16 vCPUs (AMD EPYC).", "r²SCAN Fermi sheets at 0 K, with their orbits in a magnetic field, in our DFT code, 2 runs (14 atoms): 33 to 110 s each on 16 vCPUs (AMD EPYC, Intel Xeon).", "PBEsol Fermi sheets at 295 K, with their orbits in a magnetic field, in our DFT code (14 atoms): 256 s on 16 vCPUs (Intel Xeon).", "PBEsol Fermi sheets at 0 K, with their orbits in a magnetic field, in our DFT code (14 atoms): 62 s on 16 vCPUs (Intel Xeon).", "LAK Fermi sheets at 295 K, with their orbits in a magnetic field, in our DFT code (14 atoms): 265 s on 16 vCPUs (Intel Xeon).", "LAK Fermi sheets at 0 K, with their orbits in a magnetic field, in our DFT code (14 atoms): 108 s on 16 vCPUs (Intel Xeon).", "HSE06 Fermi sheets at 295 K, with their orbits in a magnetic field, in our DFT code (14 atoms): 210 s on 16 vCPUs (Intel Xeon).", "HSE06 Fermi sheets at 0 K, with their orbits in a magnetic field, in our DFT code (14 atoms): 101 s on 16 vCPUs (AMD EPYC).", "r²SCAN with spin–orbit coupling Fermi sheets at 295 K, with their orbits in a magnetic field, in our DFT code (14 atoms): 301 s on 16 vCPUs (AMD EPYC 9755).", "r²SCAN with spin–orbit coupling Fermi sheets at 0 K, with their orbits in a magnetic field, in our DFT code (14 atoms): 192 s on 16 vCPUs (Intel Xeon).", "r²SCAN Fermi sheets at 295 K, for the sum over their triangles, in our DFT code (14 atoms): 171 s on 16 vCPUs (AMD EPYC).", "PBEsol Fermi sheets at 295 K, for the sum over their triangles, in our DFT code (14 atoms): 210 s on 16 vCPUs (Intel Xeon).", "LAK Fermi sheets at 295 K, for the sum over their triangles, in our DFT code (14 atoms): 263 s on 16 vCPUs (AMD EPYC).", "HSE06 Fermi sheets at 295 K, for the sum over their triangles, in our DFT code (14 atoms): 619 s on 16 vCPUs (Intel Xeon).", "r²SCAN with spin–orbit coupling Fermi sheets at 295 K, for the sum over their triangles, in our DFT code (14 atoms): 1,682 s on 16 vCPUs (Intel Xeon)."]}